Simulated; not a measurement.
{"formula": "NbMnP2", "space_group": "Pnma", "property": "altermagnetism and spin splitting", "method": {"name": "r²SCAN", "program": "dft", "known_error": "Its classing of a given order agreed with a second analysis for all 137 antiferromagnets in our tests, so it is as sure as the calculated order and structure."}, "notes": ["In the calculated order, spins are opposed in all of the Mn–Mn pairs at 2.78 Å and in none at 3.37 Å. The real crystal's pattern can be another.", "The remaining notes are on the crystal's structure and ground state.", "r²SCAN can give a metal moments that are too large, or that the real one lacks, and can choose the wrong order."], "caution": "The crystal's structure or ground state is in some doubt; see the notes after the results.", "values": {"is_altermagnet": false, "largest_spin_moment_within_a_sphere_μB": 2.86, "best_other_order_less_best_altermagnet_meV_per_magnetic_atom": -48}, "structure": {"cell": {"a": 5.645, "b": 3.37, "c": 12.329}, "sites": [["Nb", "4c", -0.0013, 0.25, 0.1685], ["Mn", "4c", 0.009, 0.25, 0.4102], ["P", "4c", 0.1632, 0.25, 0.6965], ["P", "4c", 0.2045, 0.25, 0.961]], "relaxed_in": "r²SCAN", "starting_structure": "a calculated one from the Alexandria database"}, "ground_state": {"method": "r²SCAN", "program": "dft", "energy_above_hull_meV_per_atom": 42, "magnetic_order": "antiferromagnetic"}, "notes_on_the_results": {"notes": ["It isn't an altermagnet, since an inversion takes one spin's atoms to the other's, which makes the two spins' bands the same at every k-point. Of the orders that were searched, the best altermagnet lies 48 meV per Mn higher. That compares the best order of each sort on the structure and k-points of the search's rougher runs, and so leaves out what each gains by relaxing.", "The remaining notes are on the crystal's structure and ground state.", "Against the structure on which the magnetic orders were first compared, the lowest one's relaxation strains the crystal by up to 1.4% and shifts atoms by up to 0.09 Å."]}}